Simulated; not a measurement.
{"reaction": "[Ce(C₃H₃O₄)(OH)(H₂O)₆]²⁺ + H₂O + e⁻ ⇌ [Ce(C₃H₂O₄)(H₂O)₈]⁺", "what": "Reduction of Ce(IV) with 1 × malonate, at a net charge of +2, to Ce(III), with no proton", "ligand": {"name": "malonate", "as_a_neutral_molecule": "C₃H₄O₄", "SMILES_without_its_movable_protons,_and_with_its_donors_numbered": "[O-:1]C(=[O:2])CC([O-:3])=[O:4]"}, "about": "An equilibrium in water at 25 °C and infinite dilution, of the sort that decides what wet etches, cleans and polishes dissolve and keep in solution. A complex here has one central atom, and is given in its lowest form found, with whatever number of bound waters that has. Ions and ligands are crossed to fill series, so many of these species would really precipitate, polymerise or react further, or form too slowly to be seen, and none of that is considered.", "series": ["Reduction of M(IV) with 1 × malonate, at a net charge of +2, to M(III), with no proton", "Reduction of Ce(IV) with 1 × L, at a net charge of +2, to Ce(III), with no proton", "Reduction of Ce(IV) with n × malonate, at a net charge of +4 − 2n, to Ce(III), with no proton", "Reduction of Ce(IV) with 1 × malonate, at a net charge of q, to Ce(III), with no proton"], "method": {"solvent": "There are two models of the water, both inside a continuum. The fuller one gives each solute 12 explicit outer waters, beyond any that are bound to its centre. The other has no outer waters. The continuum has no hydrogen bonds, and hydrates small or highly charged ions too weakly, so without outer waters a reaction that neutralises charge is often too favourable by many powers of ten.", "structures": "The learned potential OrbMol-v2, with a cheap continuum and corrections from DFT, searched the number of bound waters, the donors, the protons' places, the shape and the conformation. The lowest forms were then relaxed in B3LYP-D4 by PySCF, in C-PCM water with SMD's radii, with def2-SVP on H to F, def2-TZVP on heavier atoms (less the main groups' f functions), and diffuse functions on N, chalcogens and halogens. They were ranked by their free energy in ωB97M-V, the main method, less 8 kJ/mol for each bound water, which is our estimate of its gain from outer waters. The lowest was given outer waters, as were any close second and any likely form with one or two more bound waters, which may last only among outer ones. The lowest of those was then taken, by that method and the potential's vibrations, or by DFT's own where those were in doubt. It's used in every method. The model with no outer waters uses the form from which that cluster was begun, which needn't be its own lowest. Except under its clusters, a species is described below as it is with no outer waters.", "outer_waters": "The learned potential searched about 250 arrangements of the outer waters on that form, and B3LYP-D4 relaxed the whole of the likeliest cluster in which the solute keeps its protons and ligands. Its vibrations are from one-sided differences of DFT's forces, less the potential's estimate of their anharmonic error. A solute X has the chemical potential of X(H₂O)₁₂, less that of (H₂O)₁₂ at a twelfth of the liquid's concentration. One minimum so stands for the liquid's many arrangements. Bound waters may come off as it relaxes, which leaves more than 12 outer ones, and those further ones are subtracted at water's own chemical potential. The solute's conformation isn't searched again among the waters, so it may keep an inner hydrogen bond that they would really open. A free ligand, or an ion with only water's ligands, usually has the mean of two or three independent searches. Any CCSD(T) value with outer waters is ωB97M-V's, plus what CCSD(T) changes in the reaction without them, in which each proton is for this counted as H₃O⁺ less H₂O. There is none if a species has another form among the waters.", "free_energies": "All methods share the terms for nuclear motion: a rigid rotor with B3LYP-D4's unscaled harmonic vibrations, from differences of its forces, with Grimme's free-rotor entropy for modes under about 100 cm⁻¹. Small imaginary wavenumbers, which waters' nearly free turns often give, count as real. The terms include the spin's multiplicity and the symmetry number, which for a complex and its clusters is that of its donors on the nearest ideal polyhedron, halved if it's chiral and its ligand isn't. A linear complex has the whole molecule's, if that is larger. Other forms, conformers and orbital degeneracy aren't counted. Solutes are at 1 mol/L, and water is the pure liquid.", "stand_ins": "So it searched again, with a closed-shell element standing in for the centre, for the forms and outer waters of [Ce(C₃H₃O₄)(OH)(H₂O)₆]²⁺, and for the forms and outer waters of [Ce(C₃H₂O₄)(H₂O)₈]⁺. DFT relaxed both results with the real element, and the second was taken if it was clearly lower or a new form.", "energies": "Final energies are single points by PySCF, in the def2-TZVPD basis with density fitting, in SMD's continuum of water at 25 °C, with SMD18's radii for Br and I and at least 2 Å for each metal. Elements past Kr have def2's scalar-relativistic core potentials, and there is no other relativity, no spin–orbit coupling and no counterpoise correction. The second continuum is C-PCM, with 1.2 times the van der Waals radii (1.32 Å for H, and at least 2.4 Å for metals) and no surface tensions. The values in a vacuum are on the same structures. There most ions with two or more negative charges don't bind their last electrons, which only the basis holds in. Ce has def2-TZVP, with no diffuse functions. Open shells are unrestricted. Several fillings of the centre's open shell were tried where its levels lie close. ", "water": "With outer waters, a water molecule's chemical potential is the step from (H₂O)₁₂ to (H₂O)₁₃, by the means of about 16 searches of each. Without them, it's that of one molecule in the continuum, at 55.34 mol/L.", "protons": "With outer waters, the proton's chemical potential is calculated, as the step from (H₂O)₁₂ to H⁺(H₂O)₁₂. Without them it isn't calculated: its hydration free energy is −1112.5 kJ/mol, which Tissandier and colleagues derived from measurements (as given by Kelly, Cramer and Truhlar, J. Phys. Chem. B 111, 408).", "electrons": "The electron is at the standard hydrogen electrode, with H₂ gas at 1 bar calculated in the same method.", "properties": "Charges, spins and Wiberg's bond orders are of ωB97M-V's orbitals in SMD, in intrinsic atomic orbitals that are built on the free atoms' Hartree–Fock orbitals. The frontier levels are that calculation's too, where the lowest empty one is often a diffuse state, and the dipole is about the centre of mass.", "tests": "Of 464 species that were searched again with twice the starts, 13 came out over 14 kJ/mol lower with outer waters, which is 2.5 powers of ten in a constant, and 13 as much higher. The largest fall was 25 kJ/mol. Of 925 searches of outer waters on ions that had several, 1 ended over 25 kJ/mol above their middle one, or the lower of two. Such a stray is left out, but wouldn't be noticed in a complex with a ligand, which nearly always has only one. In 189 reactions with no outer waters, ωB97M-V/def2-QZVPPD was 2.9 kJ/mol from the main method on average (4.2% of their free energies' mean size). In 189 reactions with no outer waters, ωB97M-V by Psi4 was 0.9 kJ/mol from the main method on average (1.3% of their free energies' mean size).", "runs": "The runs below include those on rival forms, whose warnings needn't apply to the forms that are used."}, "results": [{"model": "with 12 outer waters", "equation": "[Ce(C₃H₃O₄)(OH)(H₂O)₆]²⁺ + H₂O + e⁻ ⇌ [Ce(C₃H₂O₄)(H₂O)₈]⁺", "known_error": "Against 76 potentials that were measured, or follow from measured constants, ωB97M-V's values with 12 outer waters were 0.20 V off on average (34% of their mean size), with a mean error of +0.12. The other methods' average misses were: PBE0-D3(BJ) 0.19, r²SCAN-D4 0.31, CCSD(T) 0.08 (on 12). Between like-charged cases that differ only in the ion or the ligand, the 104 changes were off by 35% of their measured mean size, and 96% of the 83 of 0.2 V or more had the right sign. Within one oxidation state, the 46 changes were off by 14% of their measured mean size, and 100% of the 35 of 0.2 V or more had the right sign. The check of ωB97M-V, whose marks were 0.3 V, 50% and 85%, was passed. For the 13 with this case's charges, the mean error was +0.08, with a standard deviation of 0.17. For the 3 with this ion, the mean error was +0.38. Too few have this ligand to give an error for those.", "scatter": "Independent searches of one solute's outer waters scatter by about 6 kJ/mol, which here is a standard deviation of about 0.08 in the value.", "standard potential against the hydrogen electrode, in V": {"ωB97M-V": 1.75, "PBE0-D3(BJ)": 1.71, "r²SCAN-D4": 0.83}, "agreement": "The 3 methods agree in sign, and span 0.92, or 53% of ωB97M-V's value. They share the structures and the model of the water, whose errors aren't in that spread."}, {"model": "with no outer waters", "equation": "[Ce(C₃H₃O₄)(OH)(H₂O)₆]²⁺ + H₂O + e⁻ ⇌ [Ce(C₃H₂O₄)(H₂O)₈]⁺", "known_error": "Against 76 potentials that were measured, or follow from measured constants, ωB97M-V's values with no outer waters were 0.47 V off on average (83% of their mean size), with a mean error of +0.43. The other methods' average misses were: PBE0-D3(BJ) 0.36, r²SCAN-D4 0.27, LC-ωPBE-D3(BJ) 0.44, CCSD(T) 0.29 (on 12). Between like-charged cases that differ only in the ion or the ligand, the 104 changes were off by 29% of their measured mean size, and 99% of the 83 of 0.2 V or more had the right sign. Within one oxidation state, the 46 changes were off by 18% of their measured mean size, and 100% of the 35 of 0.2 V or more had the right sign. The check of ωB97M-V, whose marks were 0.3 V, 50% and 85%, was missed. For the 13 with this case's charges, the mean error was +0.54, with a standard deviation of 0.17. For the 3 with this ion, the mean error was +0.79. Too few have this ligand to give an error for those.", "standard potential against the hydrogen electrode, in V": {"ωB97M-V": 1.93, "PBE0-D3(BJ)": 1.71, "r²SCAN-D4": 0.85, "LC-ωPBE-D3(BJ)": 2.1}, "agreement": "The 4 methods agree in sign, and span 1.25, or 65% of ωB97M-V's value. They share the structures and the model of the water, whose errors aren't in that spread.", "in_another_continuum": {"ωB97M-V in C-PCM": 2.08}}], "free_energy's_parts_kJ_per_mol, with H₂ as the reductant": {"ωB97M-V energy in a vacuum": 501.5, "ωB97M-V SMD solvation": 416.9, "the protons' cited hydration": -1112.5, "B3LYP-D4 nuclear motion, with spin and symmetry": 8.0, "total with no outer waters": -186.1, "ωB97M-V change to the model with outer waters": 17.2, "total with 12 outer waters": -168.9}, "species": [{"species": "[Ce(C₃H₃O₄)(OH)(H₂O)₆]²⁺", "spin": "singlet", "coordination_number": 8, "shape": "square antiprismatic", "bonds_to_the_centre": [{"donor": "carboxyl O of C₃H₃O₄", "B3LYP-D4_lengths_Å": [2.288], "ωB97M-V_bond_orders": [0.66]}, {"donor": "OH", "B3LYP-D4_lengths_Å": [2.063], "ωB97M-V_bond_orders": [1.34]}, {"donor": "H₂O", "B3LYP-D4_lengths_Å": [2.464, 2.502, 2.505, 2.511, 2.537, 2.56], "ωB97M-V_bond_orders": [0.42, 0.39, 0.37, 0.37, 0.35, 0.33]}], "ωB97M-V_charges_e": {"Ce": 1.45, "C₃H₃O₄": -0.42, "H₂O, on average": 0.19, "OH": -0.17}, "the_ligands'_movable_protons_are_on": {"carboxyl O": 1}, "most_positive_proton": {"on": "O", "ωB97M-V_charge_e": 0.436, "B3LYP-D4_bond_length_Å": 0.971}, "ωB97M-V_levels_eV": {"highest filled": -10.827, "lowest empty": -2.04}, "ωB97M-V_dipole_D": 19.6, "ωB97M-V_SMD_solvation_energy_kJ_per_mol": -973.4, "B3LYP-D4_zero_point_energy_kJ_per_mol": 584.8, "symmetry_number": 0.5, "searched": {"relaxations by the learned potential": 880, "constitutions ranked by DFT": 128, "forms that DFT began to relax": 26}, "other_forms": [{"form": "[Ce(C₃H₃O₄)(OH)(H₂O)₆]²⁺", "spin": "singlet", "shape": "tricapped trigonal prismatic", "donors": {"carboxyl O of C₃H₃O₄": 2, "H₂O": 6, "OH": 1}, "the_ligands'_movable_protons_are_on": {"carboxyl O": 1}, "free_energy_above_it_with_no_outer_waters_kJ_per_mol": {"ωB97M-V": 0.8, "PBE0-D3(BJ)": 10.2, "r²SCAN-D4": 2.6, "LC-ωPBE-D3(BJ)": 6.4}}, {"form": "[Ce(C₃H₂O₄)(H₂O)₇]²⁺", "spin": "singlet", "shape": "tricapped trigonal prismatic", "donors": {"carboxyl O of C₃H₂O₄": 2, "H₂O": 7}, "free_energy_above_it_with_no_outer_waters_kJ_per_mol": {"ωB97M-V": 16.0, "PBE0-D3(BJ)": 20.3, "r²SCAN-D4": 9.8, "LC-ωPBE-D3(BJ)": 23.7}}, {"form": "[Ce(C₃H₃O₄)(OH)(H₂O)₅]²⁺", "spin": "singlet", "shape": "pentagonal bipyramidal", "donors": {"carboxyl O of C₃H₃O₄": 1, "H₂O": 5, "OH": 1}, "the_ligands'_movable_protons_are_on": {"carboxyl O": 1}, "free_energy_above_it_with_no_outer_waters_kJ_per_mol": {"ωB97M-V": 13.0, "PBE0-D3(BJ)": 8.0, "r²SCAN-D4": 15.8, "LC-ωPBE-D3(BJ)": 6.4}}], "B3LYP-D4_harmonic_wavenumbers_cm⁻¹": "8 15 40 56 62 67 82 92 97 107 116 124 131 134 138 143 147 158 162 169 183 190 200 214 219 230 239 252 262 273 280 307 320 325 335 350 370 398 413 437 458 471 476 477 503 520 565 591 620 632 658 770 807 868 917 959 986 1171 1191 1277 1364 1394 1409 1552 1557 1562 1563 1565 1599 1624 1731 3068 3128 3186 3386 3685 3741 3743 3747 3750 3754 3796 3801 3823 3824 3829 3831", "B3LYP-D4_atoms_Å": "Ce 0.000 0.000 0.000; O -1.678 0.400 -1.504; C -2.845 0.943 -1.512; O -3.618 0.927 -0.539; C -3.270 1.589 -2.817; C -2.346 2.673 -3.315; O -2.714 3.118 -4.511; O -1.388 3.134 -2.717; H -3.327 0.809 -3.594; H -4.277 2.022 -2.720; O 1.364 0.323 -2.076; O 2.332 0.596 0.716; O 0.188 -1.924 -0.720; O -2.138 -0.562 1.089; O 0.588 -1.387 2.041; O 0.171 2.422 -0.603; O -0.217 1.364 2.155; H -2.120 3.840 -4.798; H 1.912 1.123 -2.129; H 1.941 -0.416 -2.328; H 2.695 1.403 0.316; H 2.468 0.688 1.673; H 0.931 -2.538 -0.588; H -2.842 -0.009 0.646; H -2.208 -0.416 2.045; H 0.941 -0.890 2.797; H 1.209 -2.117 1.890; H -0.445 2.681 -1.333; H 0.002 3.036 0.128; H 0.454 2.057 2.262; H -1.073 1.813 2.247", "forms_compared_with_outer_waters": {"about": "Each is from its own search, and as DFT left it. Their free energies are by ωB97M-V and the learned potential's vibrations, and are unsure by about 10 kJ/mol. ", "forms": [{"form": "[Ce(C₃H₃O₄)(OH)(H₂O)₆]²⁺", "spin": "singlet", "shape": "dodecahedral", "donors": {"carboxyl O of C₃H₃O₄": 1, "H₂O": 6, "OH": 1}, "the_ligands'_movable_protons_are_on": {"carboxyl O": 1}, "free_energy_kJ_per_mol": 0}, {"form": "[Ce(C₃H₃O₄)(OH)(H₂O)₆]²⁺", "spin": "singlet", "shape": "tricapped trigonal prismatic", "donors": {"carboxyl O of C₃H₃O₄": 2, "H₂O": 6, "OH": 1}, "the_ligands'_movable_protons_are_on": {"carboxyl O": 1}, "free_energy_kJ_per_mol": 17}, {"form": "[Ce(C₃H₃O₄)(OH)(H₂O)₇]²⁺", "spin": "singlet", "shape": "tricapped trigonal prismatic", "donors": {"carboxyl O of C₃H₃O₄": 1, "H₂O": 7, "OH": 1}, "the_ligands'_movable_protons_are_on": {"carboxyl O": 1}, "free_energy_kJ_per_mol": 24}]}, "its_clusters_with_outer_waters": [{"hydrogen_bonds_given_to_the_outer_waters": 10, "hydrogen_bonds_taken_from_them": 1, "ωB97M-V_charge_on_them_e": 0.72, "B3LYP-D4_bonds_to_the_centre_Å": {"carboxyl O of C₃H₃O₄": [2.309], "OH": [2.057], "H₂O": [2.445, 2.471, 2.489, 2.523, 2.535, 2.587]}, "ωB97M-V_chemical_potential_less_that_with_no_outer_waters_kJ_per_mol": -24.3}], "the_first_cluster's_B3LYP-D4_atoms_Å": "Ce 0.000 0.000 0.000; O -2.077 0.285 -0.968; C -3.240 0.721 -0.647; O -3.731 0.612 0.492; C -4.031 1.412 -1.745; C -3.592 2.847 -1.958; O -4.550 3.610 -2.435; O -2.460 3.263 -1.730; H -3.863 0.890 -2.702; H -5.104 1.390 -1.522; O 0.614 -0.360 -2.433; O 2.358 0.683 -0.280; O 0.008 -2.048 -0.196; O -1.702 -0.560 1.777; O 1.257 -0.561 2.074; O 0.043 2.195 -1.367; O -0.318 1.947 1.444; H -4.227 4.557 -2.607; H 0.729 0.529 -2.807; H 1.512 -0.777 -2.460; H 2.602 1.306 -1.012; H 2.775 1.019 0.555; H 0.768 -2.635 -0.436; H -2.548 -0.135 1.465; H -1.502 -0.171 2.642; H 1.957 0.107 2.266; H 1.728 -1.436 2.022; H -0.882 2.515 -1.482; H 0.506 2.907 -0.877; H -0.217 1.841 2.428; H 0.215 2.733 1.191; O 2.262 -3.520 -0.749; H 2.718 -2.888 -1.353; H 2.273 -4.386 -1.184; O 3.228 1.382 2.151; H 4.122 1.164 2.508; H 2.918 2.197 2.608; O 3.850 3.688 0.012; H 3.802 3.208 -0.845; H 4.004 2.992 0.673; O 4.692 0.315 -3.698; H 4.542 0.254 -4.656; H 5.658 0.340 -3.597; O 1.221 4.035 0.510; H 0.933 4.938 0.307; H 2.189 3.983 0.280; O 2.046 3.640 3.225; H 2.503 4.378 3.656; H 1.708 3.986 2.371; O 3.155 -1.327 -2.054; H 3.102 -0.725 -1.282; H 3.773 -0.885 -2.677; O 5.714 0.762 3.128; H 6.413 0.860 2.462; H 5.787 -0.161 3.421; O -3.876 6.095 -2.918; H -3.458 6.522 -2.153; H -3.225 6.179 -3.633; O 3.269 2.236 -2.292; H 3.791 1.622 -2.859; H 2.619 2.656 -2.876; O 0.104 1.886 4.098; H 0.835 2.536 3.984; H 0.542 1.060 4.358; O 2.534 -2.936 1.931; H 2.536 -3.214 0.985; H 3.468 -2.860 2.177"}, {"species": "[Ce(C₃H₂O₄)(H₂O)₈]⁺", "spin": "doublet", "spins_tried": ["doublet"], "ωB97M-V_⟨S²⟩": 0.75, "coordination_number": 9, "shape": "tricapped trigonal prismatic", "bonds_to_the_centre": [{"donor": "carboxyl O of C₃H₂O₄", "B3LYP-D4_lengths_Å": [2.474], "ωB97M-V_bond_orders": [0.41]}, {"donor": "H₂O", "B3LYP-D4_lengths_Å": [2.585, 2.605, 2.606, 2.607, 2.61, 2.624, 2.631, 2.659], "ωB97M-V_bond_orders": [0.31, 0.29, 0.3, 0.29, 0.29, 0.28, 0.27, 0.26]}], "ωB97M-V_charges_e": {"Ce": 1.46, "C₃H₂O₄": -1.48, "H₂O, on average": 0.13}, "ωB97M-V_spin_on_the_centre": 1.01, "most_positive_proton": {"on": "O", "ωB97M-V_charge_e": 0.427, "B3LYP-D4_bond_length_Å": 0.97}, "ωB97M-V_levels_eV": {"highest filled": -8.966, "lowest empty": 0.309}, "ωB97M-V_dipole_D": 32.81, "ωB97M-V_SMD_solvation_energy_kJ_per_mol": -587.3, "B3LYP-D4_zero_point_energy_kJ_per_mol": 646.0, "symmetry_number": 1, "searched": {"relaxations by the learned potential": 1160, "constitutions ranked by DFT": 161, "forms that DFT began to relax": 33}, "other_forms": [{"form": "[Ce(C₃H₂O₄)(H₂O)₇]⁺", "spin": "doublet", "shape": "square antiprismatic", "donors": {"carboxyl O of C₃H₂O₄": 1, "H₂O": 7}, "free_energy_above_it_with_no_outer_waters_kJ_per_mol": {"ωB97M-V": 5.9, "PBE0-D3(BJ)": -0.1, "r²SCAN-D4": 6.5, "LC-ωPBE-D3(BJ)": -2.1}}, {"form": "[Ce(C₃H₂O₄)(H₂O)₅]⁺", "spin": "doublet", "shape": "capped trigonal prismatic", "donors": {"carboxyl O of C₃H₂O₄": 2, "H₂O": 5}, "free_energy_above_it_with_no_outer_waters_kJ_per_mol": {"ωB97M-V": -7.0, "PBE0-D3(BJ)": -13.2, "r²SCAN-D4": -1.3, "LC-ωPBE-D3(BJ)": -21.0}}], "B3LYP-D4_harmonic_wavenumbers_cm⁻¹": "6 26 39 56 58 69 74 80 86 88 91 99 104 107 119 122 131 134 142 144 149 163 166 171 179 188 203 207 220 222 229 235 242 251 267 280 283 299 315 348 362 378 383 391 398 402 416 442 453 471 485 528 563 589 621 695 725 803 871 927 939 968 1004 1182 1276 1353 1405 1456 1549 1556 1557 1562 1566 1569 1578 1595 1613 1642 3068 3128 3163 3225 3392 3739 3742 3756 3758 3759 3809 3811 3812 3827 3828 3837 3839 3839", "B3LYP-D4_atoms_Å": "Ce 0.000 0.000 0.000; O -0.759 0.657 -2.261; C -1.812 1.285 -2.616; O -2.177 2.373 -2.102; C -2.662 0.641 -3.695; C -3.407 -0.634 -3.251; O -3.320 -1.018 -2.038; O -4.072 -1.228 -4.127; H -2.015 0.354 -4.539; H -3.411 1.351 -4.074; O 1.600 -0.746 -1.951; O 0.286 0.887 2.438; O -1.046 -2.169 -1.041; O -2.569 0.137 0.252; O -0.768 -1.814 1.786; O 1.959 -1.478 0.879; O -0.751 2.490 0.167; O 2.115 1.518 -0.104; H 1.063 -0.598 -2.747; H 1.825 -1.690 -1.962; H 1.003 0.503 2.968; H 0.405 1.847 2.503; H -1.865 -1.859 -1.501; H -0.482 -2.539 -1.738; H -2.892 1.047 0.331; H -2.936 -0.203 -0.610; H -1.475 -1.491 2.366; H -1.190 -2.488 1.227; H 1.802 -1.807 1.778; H 2.837 -1.065 0.904; H 0.003 3.095 0.092; H -1.270 2.599 -0.680; H 2.513 1.753 0.749; H 2.830 1.111 -0.620", "forms_compared_with_outer_waters": {"about": "Each is from its own search, and as DFT left it. Their free energies are by ωB97M-V and the learned potential's vibrations, and are unsure by about 10 kJ/mol. ", "forms": [{"form": "[Ce(C₃H₂O₄)(H₂O)₈]⁺", "spin": "doublet", "shape": "capped square antiprismatic", "donors": {"carboxyl O of C₃H₂O₄": 1, "H₂O": 8}, "free_energy_kJ_per_mol": 0}, {"form": "[Ce(C₃H₂O₄)(H₂O)₅]⁺", "spin": "doublet", "shape": "capped trigonal prismatic", "donors": {"carboxyl O of C₃H₂O₄": 2, "H₂O": 5}, "free_energy_kJ_per_mol": 7}]}, "its_clusters_with_outer_waters": [{"hydrogen_bonds_given_to_the_outer_waters": 10, "hydrogen_bonds_taken_from_them": 9, "ωB97M-V_charge_on_them_e": 0.1, "B3LYP-D4_bonds_to_the_centre_Å": {"carboxyl O of C₃H₂O₄": [2.431], "H₂O": [2.593, 2.614, 2.626, 2.636, 2.653, 2.663, 2.67, 2.719]}, "ωB97M-V_chemical_potential_less_that_with_no_outer_waters_kJ_per_mol": -5.1}], "the_first_cluster's_B3LYP-D4_atoms_Å": "Ce 0.000 0.000 0.000; O -0.968 0.786 -2.087; C -1.919 1.546 -2.453; O -1.935 2.785 -2.267; C -3.113 0.895 -3.154; C -3.010 -0.622 -3.149; O -3.309 -1.224 -2.066; O -2.600 -1.206 -4.186; H -3.156 1.281 -4.183; H -4.025 1.217 -2.629; O 1.513 -0.481 -2.147; O 0.037 0.937 2.493; O -0.858 -2.220 -1.028; O -2.599 -0.190 0.325; O -0.373 -1.927 1.882; O 1.976 -1.719 0.292; O -0.886 2.490 0.224; O 2.148 1.436 0.396; H 1.000 -0.622 -2.987; H 1.909 -1.346 -1.956; H 0.631 0.374 3.039; H 0.416 1.839 2.510; H -1.725 -2.031 -1.443; H -0.360 -2.734 -1.704; H -3.011 0.670 0.586; H -2.999 -0.468 -0.539; H -1.287 -1.885 2.260; H -0.354 -2.751 1.371; H 1.955 -2.250 1.101; H 2.923 -1.443 0.187; H -0.263 3.104 0.667; H -1.108 2.846 -0.669; H 2.682 1.051 1.135; H 2.755 1.455 -0.380; O 1.092 3.490 1.805; H 1.712 2.964 1.249; H 1.550 4.307 2.051; O 3.604 0.325 2.437; H 3.987 0.934 3.086; H 2.943 -0.217 2.929; O 3.731 1.043 -1.800; H 4.044 1.651 -2.486; H 2.964 0.550 -2.179; O 4.572 -0.876 0.103; H 4.472 -0.180 -0.579; H 4.455 -0.409 0.957; O -3.377 2.212 1.383; H -2.499 2.488 1.032; H -3.169 1.869 2.283; O -4.027 -3.863 -1.851; H -3.630 -4.171 -1.023; H -3.784 -2.906 -1.908; O -2.469 0.988 3.745; H -1.557 1.001 3.376; H -2.777 0.081 3.538; O 0.246 -1.217 -4.429; H 0.352 -2.148 -4.132; H -0.724 -1.082 -4.402; O -2.319 -3.931 -4.089; H -2.433 -2.949 -4.169; H -2.900 -4.148 -3.327; O 0.182 -3.680 -3.134; H -0.714 -3.929 -3.493; H 0.716 -4.488 -3.131; O 1.549 -1.082 3.622; H 1.454 -1.371 4.541; H 0.894 -1.597 3.093; O -2.956 -1.554 2.619; H -3.023 -1.151 1.716; H -3.607 -2.270 2.654"}], "run_times": ["a search by a learned potential (OrbMol-v2, with a cheap continuum), with single points by B3LYP-D4 in C-PCM water in PySCF, 2 runs (28 to 37 atoms): 566 to 1,326 s each on 16 vCPUs (AMD EPYC, Intel Xeon).", "relaxation of the likeliest forms by B3LYP-D4 in C-PCM water, in PySCF, 9 runs (28 to 34 atoms): 1,365 to 5,010 s each on 16 vCPUs (AMD EPYC, Intel Xeon).", "a search by a learned potential (OrbMol-v2, with a cheap continuum), with single points and forces by B3LYP-D4 in C-PCM water in PySCF, 4 runs (34 atoms): 1,291 to 3,756 s each on 16 vCPUs (AMD EPYC).", "a search by a learned potential (OrbMol-v2, with a cheap continuum and a closed-shell stand-in for the centre), with single points and forces by B3LYP-D4 in C-PCM water in PySCF, 3 runs (34 to 37 atoms): 2,013 to 3,716 s each on 16 vCPUs (AMD EPYC, Intel Xeon).", "a search by a learned potential (OrbMol-v2, with a cheap continuum), with single points by B3LYP-D4 in C-PCM water in PySCF (3 atoms): 18 s on 8 vCPUs (AMD EPYC).", "relaxation of the likeliest forms by B3LYP-D4 in C-PCM water, in PySCF (3 atoms): 17 s on 4 vCPUs (AMD EPYC).", "vibrations by B3LYP-D4 in C-PCM water, in PySCF, 2 runs (2 to 3 atoms): 5 to 7 s each on 4 vCPUs (AMD EPYC).", "def2-TZVPD single points in PySCF, in four functionals in SMD water, and in ωB97M-V also in C-PCM and a vacuum, 2 runs (2 to 3 atoms): 5 to 11 s each on 4 vCPUs (AMD EPYC).", "def2-TZVPD single points in PySCF, in four functionals in SMD water, and in ωB97M-V also in C-PCM and a vacuum, 22 runs (22 to 34 atoms): 783 to 3,306 s each on 8 vCPUs (AMD EPYC, Intel Xeon).", "vibrations by B3LYP-D4 in C-PCM water, in PySCF, 9 runs (25 to 34 atoms): 768 to 1,573 s each on 32 vCPUs (AMD EPYC, Intel Xeon).", "a search for forms with more bound waters by a learned potential (OrbMol-v2, with a cheap continuum), with single points by B3LYP-D4 in C-PCM water in PySCF (34 atoms): 114 s on 16 vCPUs (AMD EPYC).", "a search of outer waters by a learned potential (OrbMol-v2, with a cheap continuum), 5 runs (61 to 70 atoms): 1,407 to 2,102 s each on 32 vCPUs (AMD EPYC).", "relaxation with outer waters by B3LYP-D4 in C-PCM water, in PySCF, 10 runs (61 to 70 atoms): 1,538 to 3,806 s each on 32 vCPUs (AMD EPYC, Intel Xeon).", "a search of outer waters by a learned potential (OrbMol-v2, with a cheap continuum), with a closed-shell stand-in for the centre, 5 runs (61 to 70 atoms): 1,333 to 2,644 s each on 32 vCPUs (AMD EPYC, Intel Xeon).", "def2-TZVPD single points in PySCF, in three functionals in SMD water, 4 runs (67 to 70 atoms): 1,820 to 2,615 s each on 60 vCPUs (Intel Xeon).", "vibrations with outer waters by B3LYP-D4 in C-PCM water, in PySCF, 14 runs (67 to 70 atoms): 2,690 to 8,343 s each on 32 vCPUs (AMD EPYC, Intel Xeon).", "a search by a learned potential (OrbMol-v2, with a cheap continuum and a closed-shell stand-in for the centre), with single points by B3LYP-D4 in C-PCM water in PySCF (34 atoms): 2,312 s on 16 vCPUs (AMD EPYC).", "def2-TZVPD single points in PySCF, in three functionals in SMD water (61 atoms): 1,723 s on 32 vCPUs (Intel Xeon).", "relaxation by B3LYP-D4 in C-PCM water, in PySCF (2 atoms): 17 s on 4 vCPUs (AMD EPYC)."]}